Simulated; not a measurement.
{"material": "amorphous GaLaO₃ on 4H-SiC", "family": "amorphous insulators on GaN and silicon carbide", "design": {"channel": "4H-SiC", "host": "La", "guest": "Ga", "share": 0.5, "nitrogen": 0}, "what": "one periodic stack of amorphous GaLaO₃ and 4H-SiC(0001), with two interfaces", "formula": "Ga19La19C120H24O69Si120", "method": "Quenched from the melt with the learned potential PET-MAD, and partly relaxed in r²SCAN with the channel's inner planes held. The barriers use this stack's line-up, HSE06 edges for the channel, and dielectric-dependent PBE0 edges for the vibrating glass. The channel is two mirrored halves, whose backs are capped with hydrogen and face each other across a gap.", "check_against_measurements": {"summary": "Barriers for holes were compared with 18 photoemission values from three groups, mostly of simple oxides on GaN. A change of insulator within one group's values was 0.63 eV off, against 1.03 eV for predicting no change, but among the metal oxides alone it was hardly better than predicting no change. Barriers for electrons failed the same check (1.6 eV off, no better than no change), and oxynitrides, the interface's own dipole and the other properties are unchecked.", "properties": {"barrier for holes": {"bar": "missed, with an error in a change of 0.63 eV, where 0.5 was allowed and predicting no change gives 1.03", "least_change_taken_as_resolved": "0.65 eV"}}, "failed": {"barrier for electrons": "an error in a change of 1.63 eV, against a bar of 0.50 and 1.60 for predicting no change"}}, "known_limit": "Against 12 measured cases on GaN and SiC, ten of this method's conduction edges were within about 0.8 eV, as often high as low. MgO's was about 3 eV too low, and that of an oxide of Al and Ti 1.5 eV too high. So a change in the barrier for electrons between insulators was no better than predicting none.", "caveats": ["By our own rule, a cell is partly crystallised if its cations' strongest Bragg peak is over half a perfect crystal's. Glassy ones have 0.15 to 0.4 of it, and some lie between.", "The hybrid's gaps of these glasses can miss those of real films by about 2 eV either way. Silica's is 9.9 eV against a measured 8.9 (Afanas'ev and Stesmans, 2000), and MgO's barriers on GaN are 2.3 eV for holes and 0.1 for electrons, against a measured 1.2 and 2.8 (Supardan and colleagues, 2019)."], "quench_ps": 14.1, "partly_crystallised": false, "strongest_bragg_peak_of_the_cations": 0.333, "barriers_ev": {"electrons": 0.003, "holes": 2.137}, "r2scan_gap_at_one_k_point_ev": 2.623, "largest_force_left_ev_angstrom": 0.064, "structure_from_learned_potential": {"lattice_angstrom": [[9.228, 5.328, 0.0], [-9.228, 5.328, 0.0], [0.0, 0.0, 44.856]], "sites_fractional": [["Si", 0.9999, 0.496, 0.6109], ["Si", 0.165, 0.8255, 0.6119], ["Si", 0.0004, 0.9957, 0.6123], ["Si", 0.1644, 0.3273, 0.6095], ["Si", 0.3317, 0.6653, 0.6104], ["Si", 0.3369, 0.1704, 0.6105], ["Si", 0.4997, 0.4981, 0.612], ["Si", 0.6619, 0.8343, 0.6108], ["Si", 0.5006, 0.9991, 0.6114], ["Si", 0.6678, 0.3348, 0.61], ["Si", 0.8371, 0.663, 0.6125], ["Si", 0.8385, 0.1621, 0.6101], ["C", 0.1656, 0.6627, 0.5965], ["C", 0.3326, 0.9986, 0.5983], ["C", 0.1659, 0.1619, 0.5969], ["C", 0.3331, 0.4977, 0.5977], ["C", 0.4974, 0.8325, 0.5964], ["C", 0.5016, 0.335, 0.5963], ["C", 0.6676, 0.6664, 0.599], ["C", 0.8337, 0.9945, 0.5969], ["C", 0.6692, 0.1658, 0.5979], ["C", 0.8348, 0.4987, 0.5967], ["C", 0.0008, 0.8307, 0.5979], ["C", 0.0004, 0.3308, 0.5962], ["Si", 0.1663, 0.6661, 0.5547], ["Si", 0.3329, 0.9994, 0.5554], ["Si", 0.1661, 0.1653, 0.5547], ["Si", 0.3334, 0.4997, 0.555], ["Si", 0.4994, 0.8334, 0.5545], ["Si", 0.5002, 0.334, 0.5545], ["Si", 0.667, 0.6666, 0.5556], ["Si", 0.8335, 0.9987, 0.5548], ["Si", 0.6671, 0.1665, 0.5551], ["Si", 0.8337, 0.5002, 0.5548], ["Si", 0.0, 0.833, 0.5554], ["Si", 0.9999, 0.3331, 0.5545], ["C", 0.1667, 0.5, 0.5409], ["C", 0.3333, 0.8333, 0.5409], ["C", 0.1667, 1.0, 0.5409], ["C", 0.3333, 0.3333, 0.5409], ["C", 0.5, 0.6667, 0.5409], ["C", 0.5, 0.1667, 0.5409], ["C", 0.6667, 0.5, 0.5409], ["C", 0.8333, 0.8333, 0.5409], ["C", 0.6667, 1.0, 0.5409], ["C", 0.8333, 0.3333, 0.5409], ["C", 0.0, 0.6667, 0.5409], ["C", 0.0, 0.1667, 0.5409], ["Si", 0.1667, 0.5, 0.4987], ["Si", 0.3333, 0.8333, 0.4987], ["Si", 0.1667, 1.0, 0.4987], ["Si", 0.3333, 0.3333, 0.4987], ["Si", 0.5, 0.6667, 0.4987], ["Si", 0.5, 0.1667, 0.4987], ["Si", 0.6667, 0.5, 0.4987], ["Si", 0.8333, 0.8333, 0.4987], ["Si", 0.6667, 1.0, 0.4987], ["Si", 0.8333, 0.3333, 0.4987], ["Si", 0.0, 0.6667, 0.4987], ["Si", 0.0, 0.1667, 0.4987], ["C", 0.1667, 0.6667, 0.4846], ["C", 0.3333, 0.0, 0.4846], ["C", 0.1667, 0.1667, 0.4846], ["C", 0.3333, 0.5, 0.4846], ["C", 0.5, 0.8333, 0.4846], ["C", 0.5, 0.3333, 0.4846], ["C", 0.6667, 0.6667, 0.4846], ["C", 0.8333, 0.0, 0.4846], ["C", 0.6667, 0.1667, 0.4846], ["C", 0.8333, 0.5, 0.4846], ["C", 0.0, 0.8333, 0.4846], ["C", 0.0, 0.3333, 0.4846], ["Si", 0.1667, 0.6667, 0.4425], ["Si", 0.3333, 0.0, 0.4425], ["Si", 0.1667, 0.1667, 0.4425], ["Si", 0.3333, 0.5, 0.4425], ["Si", 0.5, 0.8333, 0.4425], ["Si", 0.5, 0.3333, 0.4425], ["Si", 0.6667, 0.6667, 0.4425], ["Si", 0.8333, 0.0, 0.4425], ["Si", 0.6667, 0.1667, 0.4425], ["Si", 0.8333, 0.5, 0.4425], ["Si", 0.0, 0.8333, 0.4425], ["Si", 0.0, 0.3333, 0.4425], ["C", 1.0, 0.5, 0.4286], ["C", 0.1667, 0.8333, 0.4286], ["C", 0.0, 0.0, 0.4286], ["C", 0.1667, 0.3333, 0.4286], ["C", 0.3333, 0.6667, 0.4286], ["C", 0.3333, 0.1667, 0.4286], ["C", 0.5, 0.5, 0.4286], ["C", 0.6667, 0.8333, 0.4286], ["C", 0.5, 1.0, 0.4286], ["C", 0.6667, 0.3333, 0.4286], ["C", 0.8333, 0.6667, 0.4286], ["C", 0.8333, 0.1667, 0.4286], ["Si", 1.0, 0.5, 0.3864], ["Si", 0.1667, 0.8333, 0.3864], ["Si", 0.0, 0.0, 0.3864], ["Si", 0.1667, 0.3333, 0.3864], ["Si", 0.3333, 0.6667, 0.3864], ["Si", 0.3333, 0.1667, 0.3864], ["Si", 0.5, 0.5, 0.3864], ["Si", 0.6667, 0.8333, 0.3864], ["Si", 0.5, 1.0, 0.3864], ["Si", 0.6667, 0.3333, 0.3864], ["Si", 0.8333, 0.6667, 0.3864], ["Si", 0.8333, 0.1667, 0.3864], ["C", 0.1667, 0.6667, 0.3723], ["C", 0.3333, 0.0, 0.3723], ["C", 0.1667, 0.1667, 0.3723], ["C", 0.3333, 0.5, 0.3723], ["C", 0.5, 0.8333, 0.3723], ["C", 0.5, 0.3333, 0.3723], ["C", 0.6667, 0.6667, 0.3723], ["C", 0.8333, 0.0, 0.3723], ["C", 0.6667, 0.1667, 0.3723], ["C", 0.8333, 0.5, 0.3723], ["C", 0.0, 0.8333, 0.3723], ["C", 0.0, 0.3333, 0.3723], ["H", 0.1667, 0.6667, 0.3485], ["H", 0.3333, 0.0, 0.3485], ["H", 0.1667, 0.1667, 0.3485], ["H", 0.3333, 0.5, 0.3485], ["H", 0.5, 0.8333, 0.3485], ["H", 0.5, 0.3333, 0.3485], ["H", 0.6667, 0.6667, 0.3485], ["H", 0.8333, 0.0, 0.3485], ["H", 0.6667, 0.1667, 0.3485], ["H", 0.8333, 0.5, 0.3485], ["H", 0.0, 0.8333, 0.3485], ["H", 0.0, 0.3333, 0.3485], ["Si", 0.9982, 0.5024, 0.0009], ["Si", 0.1656, 0.8368, 0.0002], ["Si", 0.9987, 0.0019, 0.9999], ["Si", 0.1624, 0.3339, 0.9983], ["Si", 0.331, 0.6689, 0.0024], ["Si", 0.3295, 0.1637, 0.9974], ["Si", 0.4972, 0.504, 0.0005], ["Si", 0.6699, 0.8372, 0.0016], ["Si", 0.4991, 0.0, 0.9997], ["Si", 0.6642, 0.3333, 0.0002], ["Si", 0.8299, 0.6688, 0.0013], ["Si", 0.8298, 0.1697, 0.9991], ["C", 0.1643, 0.6691, 0.0144], ["C", 0.3326, 0.0017, 0.0137], ["C", 0.1659, 0.1679, 0.0127], ["C", 0.3293, 0.4996, 0.0142], ["C", 0.5013, 0.8347, 0.0145], ["C", 0.496, 0.3336, 0.0122], ["C", 0.665, 0.6681, 0.0149], ["C", 0.834, 0.0042, 0.0138], ["C", 0.6641, 0.1681, 0.0141], ["C", 0.8304, 0.5014, 0.0141], ["C", 0.9975, 0.8347, 0.0141], ["C", 0.998, 0.3351, 0.0135], ["Si", 0.1662, 0.6671, 0.0565], ["Si", 0.3333, 0.0008, 0.0558], ["Si", 0.1668, 0.1669, 0.0555], ["Si", 0.3322, 0.4993, 0.0562], ["Si", 0.5005, 0.8338, 0.0565], ["Si", 0.4986, 0.3326, 0.0555], ["Si", 0.6663, 0.6668, 0.0567], ["Si", 0.8337, 0.0011, 0.0561], ["Si", 0.6663, 0.167, 0.0561], ["Si", 0.8327, 0.5, 0.0564], ["Si", 0.9997, 0.8338, 0.0563], ["Si", 0.9998, 0.3335, 0.0558], ["C", 0.1667, 0.5, 0.07], ["C", 0.3333, 0.8333, 0.07], ["C", 0.1667, 1.0, 0.07], ["C", 0.3333, 0.3333, 0.07], ["C", 0.5, 0.6667, 0.07], ["C", 0.5, 0.1667, 0.07], ["C", 0.6667, 0.5, 0.07], ["C", 0.8333, 0.8333, 0.07], ["C", 0.6667, 1.0, 0.07], ["C", 0.8333, 0.3333, 0.07], ["C", 0.0, 0.6667, 0.07], ["C", 0.0, 0.1667, 0.07], ["Si", 0.1667, 0.5, 0.1123], ["Si", 0.3333, 0.8333, 0.1123], ["Si", 0.1667, 1.0, 0.1123], ["Si", 0.3333, 0.3333, 0.1123], ["Si", 0.5, 0.6667, 0.1123], ["Si", 0.5, 0.1667, 0.1123], ["Si", 0.6667, 0.5, 0.1123], ["Si", 0.8333, 0.8333, 0.1123], ["Si", 0.6667, 1.0, 0.1123], ["Si", 0.8333, 0.3333, 0.1123], ["Si", 0.0, 0.6667, 0.1123], ["Si", 0.0, 0.1667, 0.1123], ["C", 0.1667, 0.6667, 0.1263], ["C", 0.3333, 0.0, 0.1263], ["C", 0.1667, 0.1667, 0.1263], ["C", 0.3333, 0.5, 0.1263], ["C", 0.5, 0.8333, 0.1263], ["C", 0.5, 0.3333, 0.1263], ["C", 0.6667, 0.6667, 0.1263], ["C", 0.8333, 0.0, 0.1263], ["C", 0.6667, 0.1667, 0.1263], ["C", 0.8333, 0.5, 0.1263], ["C", 0.0, 0.8333, 0.1263], ["C", 0.0, 0.3333, 0.1263], ["Si", 0.1667, 0.6667, 0.1684], ["Si", 0.3333, 0.0, 0.1684], ["Si", 0.1667, 0.1667, 0.1684], ["Si", 0.3333, 0.5, 0.1684], ["Si", 0.5, 0.8333, 0.1684], ["Si", 0.5, 0.3333, 0.1684], ["Si", 0.6667, 0.6667, 0.1684], ["Si", 0.8333, 0.0, 0.1684], ["Si", 0.6667, 0.1667, 0.1684], ["Si", 0.8333, 0.5, 0.1684], ["Si", 0.0, 0.8333, 0.1684], ["Si", 0.0, 0.3333, 0.1684], ["C", 1.0, 0.5, 0.1823], ["C", 0.1667, 0.8333, 0.1823], ["C", 0.0, 0.0, 0.1823], ["C", 0.1667, 0.3333, 0.1823], ["C", 0.3333, 0.6667, 0.1823], ["C", 0.3333, 0.1667, 0.1823], ["C", 0.5, 0.5, 0.1823], ["C", 0.6667, 0.8333, 0.1823], ["C", 0.5, 1.0, 0.1823], ["C", 0.6667, 0.3333, 0.1823], ["C", 0.8333, 0.6667, 0.1823], ["C", 0.8333, 0.1667, 0.1823], ["Si", 1.0, 0.5, 0.2245], ["Si", 0.1667, 0.8333, 0.2245], ["Si", 0.0, 0.0, 0.2245], ["Si", 0.1667, 0.3333, 0.2245], ["Si", 0.3333, 0.6667, 0.2245], ["Si", 0.3333, 0.1667, 0.2245], ["Si", 0.5, 0.5, 0.2245], ["Si", 0.6667, 0.8333, 0.2245], ["Si", 0.5, 1.0, 0.2245], ["Si", 0.6667, 0.3333, 0.2245], ["Si", 0.8333, 0.6667, 0.2245], ["Si", 0.8333, 0.1667, 0.2245], ["C", 0.1667, 0.6667, 0.2386], ["C", 0.3333, 0.0, 0.2386], ["C", 0.1667, 0.1667, 0.2386], ["C", 0.3333, 0.5, 0.2386], ["C", 0.5, 0.8333, 0.2386], ["C", 0.5, 0.3333, 0.2386], ["C", 0.6667, 0.6667, 0.2386], ["C", 0.8333, 0.0, 0.2386], ["C", 0.6667, 0.1667, 0.2386], ["C", 0.8333, 0.5, 0.2386], ["C", 0.0, 0.8333, 0.2386], ["C", 0.0, 0.3333, 0.2386], ["H", 0.1667, 0.6667, 0.2624], ["H", 0.3333, 0.0, 0.2624], ["H", 0.1667, 0.1667, 0.2624], ["H", 0.3333, 0.5, 0.2624], ["H", 0.5, 0.8333, 0.2624], ["H", 0.5, 0.3333, 0.2624], ["H", 0.6667, 0.6667, 0.2624], ["H", 0.8333, 0.0, 0.2624], ["H", 0.6667, 0.1667, 0.2624], ["H", 0.8333, 0.5, 0.2624], ["H", 0.0, 0.8333, 0.2624], ["H", 0.0, 0.3333, 0.2624], ["O", 0.722, 0.1254, 0.7326], ["Ga", 0.8573, 0.8372, 0.9391], ["Ga", 0.5779, 0.4635, 0.8727], ["O", 0.673, 0.3424, 0.9631], ["La", 0.2117, 0.2111, 0.8584], ["O", 0.642, 0.8408, 0.6475], ["O", 0.0433, 0.1794, 0.766], ["O", 0.5423, 0.197, 0.8014], ["O", 0.5342, 0.7815, 0.7611], ["La", 0.543, 0.1389, 0.9244], ["O", 0.4845, 0.9551, 0.8654], ["O", 0.8095, 0.9227, 0.9083], ["O", 0.4982, 0.4931, 0.6495], ["O", 0.9391, 0.4484, 0.8466], ["La", 0.1714, 0.6782, 0.9279], ["La", 0.3352, 0.3753, 0.925], ["O", 0.1404, 0.5779, 0.7021], ["Ga", 0.1818, 0.1652, 0.7432], ["O", 0.2195, 0.6778, 0.8737], ["O", 0.0443, 0.7741, 0.7022], ["O", 0.1575, 0.3124, 0.646], ["Ga", 0.9648, 0.8283, 0.7318], ["O", 0.1191, 0.3711, 0.8901], ["Ga", 0.2, 0.5311, 0.7938], ["La", 0.1652, 0.9109, 0.8023], ["O", 0.9991, 0.4889, 0.6471], ["O", 0.6791, 0.83, 0.9641], ["O", 0.3692, 0.9074, 0.7786], ["O", 0.4088, 0.9154, 0.7027], ["Ga", 0.4731, 0.8296, 0.7958], ["O", 0.9817, 0.2606, 0.6988], ["La", 0.495, 0.7189, 0.8631], ["O", 0.0035, 0.9982, 0.6498], ["O", 0.7577, 0.217, 0.8921], ["O", 0.8551, 0.1516, 0.6461], ["La", 0.5041, 0.5496, 0.7524], ["Ga", 0.0061, 0.2045, 0.8068], ["O", 0.8434, 0.2066, 0.7937], ["O", 0.3994, 0.4458, 0.8657], ["O", 0.427, 0.6485, 0.9123], ["O", 0.3766, 0.2734, 0.7553], ["Ga", 0.1152, 0.4817, 0.8595], ["Ga", 0.5039, 0.6977, 0.9485], ["O", 0.6746, 0.3884, 0.852], ["Ga", 0.169, 0.9894, 0.9346], ["O", 0.6845, 0.6617, 0.8693], ["Ga", 0.5201, 0.3482, 0.6702], ["La", 0.2915, 0.7377, 0.7361], ["O", 0.0029, 0.8266, 0.9166], ["O", 0.8145, 0.6646, 0.7501], ["O", 0.5599, 0.4852, 0.7975], ["La", 0.6741, 0.1399, 0.8358], ["La", 0.2648, 0.474, 0.6836], ["O", 0.3351, 0.6692, 0.6471], ["Ga", 0.0136, 0.6202, 0.676], ["Ga", 0.8163, 0.4024, 0.8789], ["O", 0.1574, 0.3318, 0.962], ["La", 0.7254, 0.7367, 0.68], ["O", 0.497, 0.5256, 0.964], ["Ga", 0.2933, 0.8859, 0.8725], ["Ga", 0.7503, 0.4988, 0.7258], ["O", 0.1834, 0.1819, 0.7018], ["Ga", 0.4665, 0.8281, 0.6708], ["La", 0.941, 0.1728, 0.9218], ["O", 0.1625, 0.841, 0.964], ["O", 0.1439, 0.3881, 0.8232], ["O", 0.6615, 0.3389, 0.6466], ["O", 0.9948, 0.9938, 0.9628], ["O", 0.3469, 0.6685, 0.817], ["O", 0.1326, 0.9682, 0.7507], ["O", 0.1591, 0.8071, 0.6482], ["O", 0.5036, 0.9966, 0.6483], ["O", 0.8204, 0.6647, 0.9634], ["La", 0.5237, 0.1425, 0.7481], ["O", 0.2601, 0.4994, 0.7565], ["O", 0.3533, 0.1921, 0.6469], ["La", 0.8118, 0.5222, 0.8033], ["O", 0.936, 0.7566, 0.8177], ["O", 0.4771, 0.6979, 0.6995], ["O", 0.3348, 0.6764, 0.9658], ["O", 0.5983, 0.4991, 0.7051], ["La", 0.9166, 0.8489, 0.8671], ["La", 0.7338, 0.2102, 0.6798], ["O", 0.5079, 0.2142, 0.6984], ["O", 0.8952, 0.5316, 0.9092], ["O", 0.857, 0.9092, 0.7185], ["O", 0.3236, 0.1539, 0.9602], ["O", 0.2552, 0.1664, 0.8106], ["O", 0.5348, 0.3507, 0.9071], ["O", 0.7336, 0.3775, 0.7562], ["O", 0.2984, 0.9374, 0.9126], ["O", 0.5026, 0.9971, 0.9639], ["O", 0.1838, 0.9492, 0.8542], ["Ga", 0.436, 0.2893, 0.7969], ["O", 0.9744, 0.0811, 0.8382], ["La", 0.9598, 0.3654, 0.7418], ["La", 0.2587, 0.0041, 0.682], ["La", 0.7766, 0.9843, 0.7603], ["O", 0.8237, 0.1713, 0.9632], ["O", 0.9914, 0.5142, 0.9642], ["O", 0.0667, 0.5785, 0.7793], ["O", 0.8578, 0.4621, 0.7], ["Ga", 0.0236, 0.1576, 0.6716], ["Ga", 0.8252, 0.504, 0.9466], ["O", 0.6387, 0.9177, 0.8173], ["O", 0.8467, 0.6582, 0.6489], ["O", 0.1586, 0.1306, 0.9094]]}, "structure_after_r2scan": {"lattice_angstrom": [[9.228, 5.328, 0.0], [-9.228, 5.328, 0.0], [0.0, 0.0, 44.856]], "sites_fractional": [["Si", 0.0003, 0.4967, 0.6108], ["Si", 0.1652, 0.8262, 0.6116], ["Si", 0.0006, 0.9965, 0.6121], ["Si", 0.1651, 0.3282, 0.6094], ["Si", 0.332, 0.6659, 0.6102], ["Si", 0.3369, 0.1697, 0.6105], ["Si", 0.4999, 0.4978, 0.612], ["Si", 0.6624, 0.8341, 0.6109], ["Si", 0.5012, 0.9991, 0.6114], ["Si", 0.6681, 0.3347, 0.6099], ["Si", 0.8365, 0.6629, 0.6118], ["Si", 0.8389, 0.1627, 0.6101], ["C", 0.166, 0.6632, 0.5964], ["C", 0.3333, 0.9988, 0.5982], ["C", 0.1665, 0.1626, 0.5968], ["C", 0.3337, 0.4982, 0.5977], ["C", 0.4981, 0.8327, 0.5963], ["C", 0.5017, 0.3346, 0.5963], ["C", 0.6671, 0.6663, 0.5988], ["C", 0.8337, 0.9949, 0.5968], ["C", 0.6695, 0.1661, 0.5979], ["C", 0.8347, 0.4984, 0.5965], ["C", 0.0009, 0.8314, 0.5977], ["C", 0.0009, 0.3314, 0.5962], ["Si", 0.1663, 0.666, 0.5547], ["Si", 0.333, 0.9994, 0.5554], ["Si", 0.1662, 0.1652, 0.5548], ["Si", 0.3335, 0.4997, 0.555], ["Si", 0.4995, 0.8334, 0.5546], ["Si", 0.5003, 0.334, 0.5546], ["Si", 0.6668, 0.6665, 0.5556], ["Si", 0.8335, 0.9986, 0.5549], ["Si", 0.6672, 0.1665, 0.5551], ["Si", 0.8338, 0.5, 0.5548], ["Si", 0.0001, 0.8332, 0.5553], ["Si", 1.0, 0.3332, 0.5545], ["C", 0.1667, 0.5, 0.5409], ["C", 0.3333, 0.8333, 0.5409], ["C", 0.1667, 1.0, 0.5409], ["C", 0.3333, 0.3333, 0.5409], ["C", 0.5, 0.6667, 0.5409], ["C", 0.5, 0.1667, 0.5409], ["C", 0.6667, 0.5, 0.5409], ["C", 0.8333, 0.8333, 0.5409], ["C", 0.6667, 1.0, 0.5409], ["C", 0.8333, 0.3333, 0.5409], ["C", 0.0, 0.6667, 0.5409], ["C", 0.0, 0.1667, 0.5409], ["Si", 0.1667, 0.5, 0.4987], ["Si", 0.3333, 0.8333, 0.4987], ["Si", 0.1667, 1.0, 0.4987], ["Si", 0.3333, 0.3333, 0.4987], ["Si", 0.5, 0.6667, 0.4987], ["Si", 0.5, 0.1667, 0.4987], ["Si", 0.6667, 0.5, 0.4987], ["Si", 0.8333, 0.8333, 0.4987], ["Si", 0.6667, 1.0, 0.4987], ["Si", 0.8333, 0.3333, 0.4987], ["Si", 0.0, 0.6667, 0.4987], ["Si", 0.0, 0.1667, 0.4987], ["C", 0.1667, 0.6667, 0.4846], ["C", 0.3333, 0.0, 0.4846], ["C", 0.1667, 0.1667, 0.4846], ["C", 0.3333, 0.5, 0.4846], ["C", 0.5, 0.8333, 0.4846], ["C", 0.5, 0.3333, 0.4846], ["C", 0.6667, 0.6667, 0.4846], ["C", 0.8333, 0.0, 0.4846], ["C", 0.6667, 0.1667, 0.4846], ["C", 0.8333, 0.5, 0.4846], ["C", 0.0, 0.8333, 0.4846], ["C", 0.0, 0.3333, 0.4846], ["Si", 0.1667, 0.6667, 0.4425], ["Si", 0.3333, 0.0, 0.4425], ["Si", 0.1667, 0.1667, 0.4425], ["Si", 0.3333, 0.5, 0.4425], ["Si", 0.5, 0.8333, 0.4425], ["Si", 0.5, 0.3333, 0.4425], ["Si", 0.6667, 0.6667, 0.4425], ["Si", 0.8333, 0.0, 0.4425], ["Si", 0.6667, 0.1667, 0.4425], ["Si", 0.8333, 0.5, 0.4425], ["Si", 0.0, 0.8333, 0.4425], ["Si", 0.0, 0.3333, 0.4425], ["C", 1.0, 0.5, 0.4286], ["C", 0.1667, 0.8333, 0.4286], ["C", 0.0, 0.0, 0.4286], ["C", 0.1667, 0.3333, 0.4286], ["C", 0.3333, 0.6667, 0.4286], ["C", 0.3333, 0.1667, 0.4286], ["C", 0.5, 0.5, 0.4286], ["C", 0.6667, 0.8333, 0.4286], ["C", 0.5, 1.0, 0.4286], ["C", 0.6667, 0.3333, 0.4286], ["C", 0.8333, 0.6667, 0.4286], ["C", 0.8333, 0.1667, 0.4286], ["Si", 1.0, 0.5, 0.3864], ["Si", 0.1667, 0.8333, 0.3864], ["Si", 0.0, 0.0, 0.3864], ["Si", 0.1667, 0.3333, 0.3864], ["Si", 0.3333, 0.6667, 0.3864], ["Si", 0.3333, 0.1667, 0.3864], ["Si", 0.5, 0.5, 0.3864], ["Si", 0.6667, 0.8333, 0.3864], ["Si", 0.5, 1.0, 0.3864], ["Si", 0.6667, 0.3333, 0.3864], ["Si", 0.8333, 0.6667, 0.3864], ["Si", 0.8333, 0.1667, 0.3864], ["C", 0.1667, 0.6667, 0.3723], ["C", 0.3333, 0.0, 0.3723], ["C", 0.1667, 0.1667, 0.3723], ["C", 0.3333, 0.5, 0.3723], ["C", 0.5, 0.8333, 0.3723], ["C", 0.5, 0.3333, 0.3723], ["C", 0.6667, 0.6667, 0.3723], ["C", 0.8333, 0.0, 0.3723], ["C", 0.6667, 0.1667, 0.3723], ["C", 0.8333, 0.5, 0.3723], ["C", 0.0, 0.8333, 0.3723], ["C", 0.0, 0.3333, 0.3723], ["H", 0.1667, 0.6667, 0.3485], ["H", 0.3333, 0.0, 0.3485], ["H", 0.1667, 0.1667, 0.3485], ["H", 0.3333, 0.5, 0.3485], ["H", 0.5, 0.8333, 0.3485], ["H", 0.5, 0.3333, 0.3485], ["H", 0.6667, 0.6667, 0.3485], ["H", 0.8333, 0.0, 0.3485], ["H", 0.6667, 0.1667, 0.3485], ["H", 0.8333, 0.5, 0.3485], ["H", 0.0, 0.8333, 0.3485], ["H", 0.0, 0.3333, 0.3485], ["Si", 0.9992, 0.5022, 0.0008], ["Si", 0.1669, 0.8373, 0.0003], ["Si", 0.9994, 0.0017, 0.9998], ["Si", 0.1633, 0.3334, 0.9981], ["Si", 0.3314, 0.6683, 0.002], ["Si", 0.3311, 0.164, 0.9976], ["Si", 0.4983, 0.5043, 0.0006], ["Si", 0.6704, 0.837, 0.0014], ["Si", 0.4994, 0.9992, 0.9997], ["Si", 0.6649, 0.3334, 0.0003], ["Si", 0.8308, 0.6687, 0.0013], ["Si", 0.83, 0.1695, 0.9987], ["C", 0.1652, 0.6691, 0.0143], ["C", 0.3336, 0.0018, 0.0139], ["C", 0.1666, 0.1676, 0.0127], ["C", 0.3298, 0.4994, 0.0141], ["C", 0.5014, 0.8339, 0.0144], ["C", 0.4972, 0.3341, 0.0123], ["C", 0.6662, 0.6683, 0.0149], ["C", 0.8346, 0.0042, 0.0137], ["C", 0.6646, 0.1678, 0.014], ["C", 0.8314, 0.5015, 0.0141], ["C", 0.9983, 0.8346, 0.014], ["C", 0.9987, 0.3348, 0.0133], ["Si", 0.1664, 0.6671, 0.0563], ["Si", 0.3335, 0.0007, 0.0558], ["Si", 0.1668, 0.1668, 0.0553], ["Si", 0.3322, 0.4992, 0.0561], ["Si", 0.5005, 0.8336, 0.0563], ["Si", 0.4988, 0.3327, 0.0555], ["Si", 0.6665, 0.6668, 0.0566], ["Si", 0.8337, 0.0011, 0.056], ["Si", 0.6663, 0.1668, 0.0559], ["Si", 0.8328, 0.5, 0.0563], ["Si", 0.9997, 0.8337, 0.0562], ["Si", 0.9999, 0.3333, 0.0556], ["C", 0.1667, 0.5, 0.07], ["C", 0.3333, 0.8333, 0.07], ["C", 0.1667, 1.0, 0.07], ["C", 0.3333, 0.3333, 0.07], ["C", 0.5, 0.6667, 0.07], ["C", 0.5, 0.1667, 0.07], ["C", 0.6667, 0.5, 0.07], ["C", 0.8333, 0.8333, 0.07], ["C", 0.6667, 1.0, 0.07], ["C", 0.8333, 0.3333, 0.07], ["C", 0.0, 0.6667, 0.07], ["C", 0.0, 0.1667, 0.07], ["Si", 0.1667, 0.5, 0.1123], ["Si", 0.3333, 0.8333, 0.1123], ["Si", 0.1667, 1.0, 0.1123], ["Si", 0.3333, 0.3333, 0.1123], ["Si", 0.5, 0.6667, 0.1123], ["Si", 0.5, 0.1667, 0.1123], ["Si", 0.6667, 0.5, 0.1123], ["Si", 0.8333, 0.8333, 0.1123], ["Si", 0.6667, 1.0, 0.1123], ["Si", 0.8333, 0.3333, 0.1123], ["Si", 0.0, 0.6667, 0.1123], ["Si", 0.0, 0.1667, 0.1123], ["C", 0.1667, 0.6667, 0.1263], ["C", 0.3333, 0.0, 0.1263], ["C", 0.1667, 0.1667, 0.1263], ["C", 0.3333, 0.5, 0.1263], ["C", 0.5, 0.8333, 0.1263], ["C", 0.5, 0.3333, 0.1263], ["C", 0.6667, 0.6667, 0.1263], ["C", 0.8333, 0.0, 0.1263], ["C", 0.6667, 0.1667, 0.1263], ["C", 0.8333, 0.5, 0.1263], ["C", 0.0, 0.8333, 0.1263], ["C", 0.0, 0.3333, 0.1263], ["Si", 0.1667, 0.6667, 0.1684], ["Si", 0.3333, 0.0, 0.1684], ["Si", 0.1667, 0.1667, 0.1684], ["Si", 0.3333, 0.5, 0.1684], ["Si", 0.5, 0.8333, 0.1684], ["Si", 0.5, 0.3333, 0.1684], ["Si", 0.6667, 0.6667, 0.1684], ["Si", 0.8333, 0.0, 0.1684], ["Si", 0.6667, 0.1667, 0.1684], ["Si", 0.8333, 0.5, 0.1684], ["Si", 0.0, 0.8333, 0.1684], ["Si", 0.0, 0.3333, 0.1684], ["C", 1.0, 0.5, 0.1823], ["C", 0.1667, 0.8333, 0.1823], ["C", 0.0, 0.0, 0.1823], ["C", 0.1667, 0.3333, 0.1823], ["C", 0.3333, 0.6667, 0.1823], ["C", 0.3333, 0.1667, 0.1823], ["C", 0.5, 0.5, 0.1823], ["C", 0.6667, 0.8333, 0.1823], ["C", 0.5, 1.0, 0.1823], ["C", 0.6667, 0.3333, 0.1823], ["C", 0.8333, 0.6667, 0.1823], ["C", 0.8333, 0.1667, 0.1823], ["Si", 1.0, 0.5, 0.2245], ["Si", 0.1667, 0.8333, 0.2245], ["Si", 0.0, 0.0, 0.2245], ["Si", 0.1667, 0.3333, 0.2245], ["Si", 0.3333, 0.6667, 0.2245], ["Si", 0.3333, 0.1667, 0.2245], ["Si", 0.5, 0.5, 0.2245], ["Si", 0.6667, 0.8333, 0.2245], ["Si", 0.5, 1.0, 0.2245], ["Si", 0.6667, 0.3333, 0.2245], ["Si", 0.8333, 0.6667, 0.2245], ["Si", 0.8333, 0.1667, 0.2245], ["C", 0.1667, 0.6667, 0.2386], ["C", 0.3333, 0.0, 0.2386], ["C", 0.1667, 0.1667, 0.2386], ["C", 0.3333, 0.5, 0.2386], ["C", 0.5, 0.8333, 0.2386], ["C", 0.5, 0.3333, 0.2386], ["C", 0.6667, 0.6667, 0.2386], ["C", 0.8333, 0.0, 0.2386], ["C", 0.6667, 0.1667, 0.2386], ["C", 0.8333, 0.5, 0.2386], ["C", 0.0, 0.8333, 0.2386], ["C", 0.0, 0.3333, 0.2386], ["H", 0.1667, 0.6667, 0.2624], ["H", 0.3333, 0.0, 0.2624], ["H", 0.1667, 0.1667, 0.2624], ["H", 0.3333, 0.5, 0.2624], ["H", 0.5, 0.8333, 0.2624], ["H", 0.5, 0.3333, 0.2624], ["H", 0.6667, 0.6667, 0.2624], ["H", 0.8333, 0.0, 0.2624], ["H", 0.6667, 0.1667, 0.2624], ["H", 0.8333, 0.5, 0.2624], ["H", 0.0, 0.8333, 0.2624], ["H", 0.0, 0.3333, 0.2624], ["O", 0.7248, 0.1253, 0.7322], ["Ga", 0.8641, 0.8362, 0.9389], ["Ga", 0.5858, 0.4632, 0.8724], ["O", 0.6736, 0.3428, 0.9631], ["La", 0.2175, 0.2144, 0.8588], ["O", 0.644, 0.8394, 0.6477], ["O", 0.0465, 0.1748, 0.7661], ["O", 0.5399, 0.1911, 0.8016], ["O", 0.5374, 0.7792, 0.7615], ["La", 0.5528, 0.1411, 0.9253], ["O", 0.4904, 0.9509, 0.8641], ["O", 0.818, 0.9222, 0.9082], ["O", 0.4981, 0.4912, 0.6496], ["O", 0.9464, 0.449, 0.8471], ["La", 0.1706, 0.6811, 0.928], ["La", 0.3422, 0.3769, 0.9254], ["O", 0.143, 0.5879, 0.7024], ["Ga", 0.1863, 0.1656, 0.7428], ["O", 0.2247, 0.6782, 0.8741], ["O", 0.0224, 0.7737, 0.6989], ["O", 0.1597, 0.3144, 0.6459], ["Ga", 0.9673, 0.828, 0.7325], ["O", 0.1262, 0.37, 0.8903], ["Ga", 0.2051, 0.5282, 0.794], ["La", 0.1773, 0.9217, 0.8022], ["O", 0.0002, 0.4899, 0.647], ["O", 0.6803, 0.8305, 0.964], ["O", 0.3738, 0.9057, 0.779], ["O", 0.4072, 0.9143, 0.7024], ["Ga", 0.4775, 0.8288, 0.7965], ["O", 0.9878, 0.2664, 0.6983], ["La", 0.5039, 0.7182, 0.8631], ["O", 0.0037, 0.9992, 0.6496], ["O", 0.7631, 0.2147, 0.892], ["O", 0.8563, 0.1532, 0.6461], ["La", 0.5099, 0.5498, 0.7526], ["Ga", 0.0127, 0.2037, 0.807], ["O", 0.852, 0.2106, 0.794], ["O", 0.4082, 0.4471, 0.8649], ["O", 0.4375, 0.6489, 0.9119], ["O", 0.3804, 0.2734, 0.7553], ["Ga", 0.1223, 0.4823, 0.8598], ["Ga", 0.5058, 0.6987, 0.9487], ["O", 0.6812, 0.3861, 0.8518], ["Ga", 0.1778, 0.9922, 0.9348], ["O", 0.6954, 0.6611, 0.8683], ["Ga", 0.5199, 0.3463, 0.6699], ["La", 0.3035, 0.738, 0.7369], ["O", 0.0118, 0.8268, 0.9166], ["O", 0.8265, 0.6632, 0.7519], ["O", 0.5697, 0.4863, 0.7971], ["La", 0.6786, 0.1412, 0.8356], ["La", 0.2638, 0.4773, 0.6833], ["O", 0.3359, 0.6704, 0.6469], ["Ga", 0.0133, 0.6186, 0.6762], ["Ga", 0.8222, 0.4003, 0.8791], ["O", 0.1599, 0.3308, 0.9616], ["La", 0.7342, 0.7382, 0.6797], ["O", 0.4994, 0.5264, 0.9641], ["Ga", 0.3018, 0.8867, 0.8726], ["Ga", 0.7569, 0.5008, 0.7264], ["O", 0.1845, 0.1817, 0.7014], ["Ga", 0.4681, 0.8281, 0.6707], ["La", 0.948, 0.1716, 0.9225], ["O", 0.1663, 0.8433, 0.964], ["O", 0.1488, 0.3865, 0.8235], ["O", 0.6623, 0.3384, 0.6466], ["O", 0.9969, 0.9938, 0.9627], ["O", 0.3532, 0.6651, 0.8171], ["O", 0.1433, 0.9683, 0.7487], ["O", 0.1613, 0.8094, 0.6479], ["O", 0.5066, 0.997, 0.6483], ["O", 0.8226, 0.6646, 0.9632], ["La", 0.5264, 0.143, 0.7478], ["O", 0.2638, 0.496, 0.7563], ["O", 0.3526, 0.1889, 0.6469], ["La", 0.8234, 0.5254, 0.8035], ["O", 0.9503, 0.7594, 0.8178], ["O", 0.476, 0.6973, 0.6995], ["O", 0.3345, 0.674, 0.9652], ["O", 0.6065, 0.5047, 0.7058], ["La", 0.9276, 0.8506, 0.867], ["La", 0.7354, 0.2106, 0.6797], ["O", 0.508, 0.2151, 0.6985], ["O", 0.897, 0.5294, 0.9094], ["O", 0.8536, 0.9042, 0.7205], ["O", 0.3284, 0.1556, 0.9604], ["O", 0.2603, 0.1736, 0.8106], ["O", 0.5387, 0.3489, 0.9067], ["O", 0.7361, 0.3761, 0.7565], ["O", 0.3082, 0.9414, 0.9125], ["O", 0.503, 0.9936, 0.9639], ["O", 0.1956, 0.9539, 0.8543], ["Ga", 0.4423, 0.292, 0.797], ["O", 0.981, 0.0791, 0.8381], ["La", 0.9624, 0.3645, 0.7423], ["La", 0.2547, 0.0007, 0.6818], ["La", 0.7781, 0.9849, 0.7612], ["O", 0.8236, 0.1717, 0.9627], ["O", 0.9931, 0.5149, 0.9641], ["O", 0.0701, 0.5729, 0.7793], ["O", 0.8596, 0.4596, 0.7003], ["Ga", 0.027, 0.1601, 0.6714], ["Ga", 0.8267, 0.5035, 0.9468], ["O", 0.6476, 0.9218, 0.8162], ["O", 0.8435, 0.656, 0.648], ["O", 0.1654, 0.1314, 0.9097]]}, "definitions": "The barrier for holes is the channel's valence edge less the insulator's, and that for electrons is the insulator's conduction edge less the channel's. By our own rule, the glass's valence edge passes over one filled level for every 20 anions, which in oxides usually puts it 0.2 to 0.7 eV under the highest, and with nitrogen can put it further. Its conduction edge passes over up to as many empty levels that are spread over fewer than ten atoms.", "run_times": ["r²SCAN and HSE06 on the channel's crystal (8 atoms): 8 s on 16 vCPUs (Intel Xeon).", "melt, quench and vibrations of the glass with PET-MAD, 6 runs (105 atoms): 1,977 to 2,139 s each on 4 vCPUs (AMD EPYC).", "r²SCAN relaxation of the glass in the DFT code, 6 runs (105 atoms): 121 to 1,697 s each on 16 vCPUs (AMD EPYC).", "levels of the glass in the DFT code, once with HSE06 and twice with dielectric-dependent PBE0, 6 runs (105 atoms): 342 to 593 s each on 16 vCPUs (AMD EPYC, Intel Xeon).", "melt and quench of the insulator on the channel with PET-MAD, 10 runs (275 atoms): 693 to 1,661 s each on 16 vCPUs (AMD EPYC, Intel Xeon).", "r²SCAN relaxation of the stack in the DFT code, 10 runs (371 atoms): 341 to 852 s each on 16 vCPUs (AMD EPYC, Intel Xeon)."]}